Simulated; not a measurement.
{"material": "amorphous Ge₁₉Te₄₃S₃₈", "nominal_atomic_percent": {"Ge": 19.0, "S": 38.0, "Te": 43.0}, "how_its_cells_were_made": "A learned potential (a NEP) cooled 6 melts of about 100 atoms (starting temperature 1200 K) at 0.7 K/ps, under 0.3 GPa, and another, PET-MAD, annealed them. VASP, in r²SCAN+rVV10 without spin, then relaxed each glass's atoms and volume at 0 K. The melts were cooled under a load, which was chosen to bring six trial glasses near their measured densities. So fast a quench leaves more disorder than a real glass has, and the composition may really crystallise or unmix.", "caution": "Some of these results are doubtful; see the notes after them.", "cell": "Number 3 of 6. One cell's values scatter about the glass's.", "atoms_in_the_cell": {"Ge": 19, "S": 38, "Te": 43}, "structure": {"method": "A learned potential's quench, last relaxed in r²SCAN+rVV10 by our DFT code.", "cubic_cell_side_angstrom": 14.647, "positions_angstrom": {"Ge": [[4.2, 14.53, 10.22], [2.36, 12.87, 7.87], [8.17, 0.21, 11.67], [0.67, 10.91, 13.41], [3.1, 11.39, 10.88], [7.83, 8.75, 11.26], [10.87, 0.42, 9.61], [6.44, 11.98, 11.23], [14.11, 11.16, 7.36], [12.49, 11.28, 14.39], [9.96, 11.73, 2.24], [13.05, 8.37, 9.07], [6.77, 5.62, 9.61], [12.85, 14.25, 6.55], [9.73, 14.01, 4.8], [9.71, 7.3, 8.74], [6.84, 1.99, 10.49], [9.61, 9.37, 14.3], [8.55, 1.56, 7.25]], "S": [[4.68, 1.83, 11.13], [1.33, 10.16, 11.39], [10.22, 2.27, 8.57], [6.15, 7.74, 10.2], [9.7, 7.62, 10.96], [0.68, 9.53, 6.46], [4.91, 4.98, 8.69], [9.9, 11.82, 4.48], [13.89, 12.64, 13.29], [13.84, 9.47, 14.32], [11.67, 0.52, 4.92], [8.52, 14.05, 6.68], [2.8, 13.47, 11.61], [11.82, 6.61, 8.37], [5.97, 13.35, 9.52], [13.01, 8.59, 11.25], [6.59, 1.95, 8.23], [4.87, 10.59, 11.98], [3.44, 7.78, 13.28], [2.44, 12.9, 5.65], [12.18, 11.86, 1.88], [3.54, 11.14, 8.7], [9.32, 13.63, 10.23], [7.53, 8.98, 13.48], [13.53, 12.34, 5.56], [14.46, 0.98, 7.17], [3.07, 0.28, 8.35], [8.68, 13.25, 1.3], [12.29, 10.29, 8.25], [2.02, 4.61, 12.38], [7.03, 13.34, 12.89], [8.44, 5.61, 8.07], [8.09, 10.78, 10.36], [9.12, 9.7, 1.83], [10.55, 11.14, 13.29], [9.36, 9.18, 7.65], [0.37, 12.6, 8.81], [11.76, 13.48, 8.32]], "Te": [[11.26, 3.82, 5.45], [0.15, 4.83, 6.48], [4.63, 6.32, 0.17], [10.26, 6.35, 4.73], [0.02, 6.84, 11.74], [11.16, 7.33, 14.12], [1.15, 8.03, 2.83], [4.67, 13.95, 5.48], [2.26, 4.65, 3.46], [13.23, 0.64, 1.34], [4.12, 9.41, 5.64], [4.21, 3.49, 5.01], [2.74, 11.16, 0.32], [7.71, 4.18, 11.59], [0.75, 14.36, 2.94], [5.84, 12.62, 3.45], [8.09, 8.38, 5.67], [9.66, 1.48, 13.37], [13.01, 7.94, 2.56], [6.49, 10.75, 5.86], [13.29, 4.89, 1.26], [2.49, 4.6, 0.49], [6.38, 1.79, 14.56], [0.41, 2.36, 5.22], [0.87, 7.96, 8.35], [14.19, 2.59, 14.4], [4.87, 14.19, 0.99], [8.75, 0.66, 2.8], [13.72, 3.12, 9.76], [12.08, 1.18, 11.81], [1.39, 10.81, 2.66], [10.7, 3.95, 1.59], [3.64, 6.09, 11.49], [6.41, 6.74, 3.44], [8.66, 2.96, 5.01], [12.94, 4.73, 11.9], [2.9, 1.17, 2.22], [5.47, 5.72, 5.99], [1.45, 4.15, 8.81], [12.48, 7.79, 5.28], [4.4, 8.65, 3.04], [8.99, 5.68, 0.21], [6.68, 3.85, 1.66]]}}, "density": {"method": "The volume that VASP's r²SCAN+rVV10 gave after the learned potential's quench.", "known_error": "It was about 4% under the measured density in 32 chalcogenide glasses and films.", "g_per_cm3": 4.27}, "thermal_conductivity": {"method": "Calculated by the harmonic theory of Allen and Feldman, in r²SCAN+rVV10 without spin, by our plane-wave PAW DFT code. That relaxed the cell's atoms again at its volume, to 0.003 eV/Å, and found its force constants by perturbation theory, at 300 eV and Γ. They were interpolated to 4×4×4 wavevectors. The long-ranged forces of the Born charges are left out in this cell, where the filled and empty levels at that k-point, which may be a defect's, lie within 0.5 eV, and the levels there are smeared by 0.05 eV. A mode's diffusivity sums its couplings to the others by the heat flux, and we gave that sum's delta function a Gaussian's standard deviation of 0.43 meV, which is four spacings of the lower half of the modes. The modes have Bose–Einstein statistics, and the structure is frozen at every temperature. Anharmonicity, the long free paths of sound waves, any electrons' heat and a film's interfaces are left out.", "known_error": "It usually reads low, and it failed its check on changes. For about 35 chalcogenide glasses and films at room temperature, it gave a median of about 0.75 of the measured value, and 0.6 to 1.15 for eight in ten. Most bulk selenides read about 0.7, as did Ge₂Sb₂Te₅, the best-measured film, while one laboratory's films and two Te-rich glasses mostly read high. It followed the changes among bulk Ge–Ga–Se glasses, but among like tellurides it did worse than assuming none. Other temperatures are unchecked, and many such glasses soften or crystallise below 600 K.", "cautions": ["Some of these results are doubtful; see the notes after them."], "at_300_k_w_per_m_k": 0.147, "along_x_y_and_z_at_300_k_w_per_m_k": [0.164, 0.138, 0.138], "by_temperature_w_per_m_k": {"100 K": 0.129, "150 K": 0.138, "200 K": 0.143, "250 K": 0.145, "300 K": 0.147, "400 K": 0.148, "500 K": 0.149, "600 K": 0.149}, "notes_on_the_results": {"cautions": ["In this cell, some interpolated modes away from Γ are imaginary, and are left out."]}}, "notes_on_the_results": {"caution": ["Some or all of this glass's cells have partly unmixed, into domains about as wide as a cell. So the values can depend on the cell's size, and needn't be a uniform glass's. "]}, "run_times": ["r²SCAN+rVV10 relaxation, perturbation theory and Allen–Feldman sums in our DFT code (100 atoms): 763 s on 16 vCPUs (AMD EPYC)."]}